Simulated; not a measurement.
{"title": "Selective deposition: Hf(MeCp)₂Me(OMe) [methoxo(methyl)bis(methylcyclopentadienyl)hafnium] on a layer of the inhibitor BuPO₃H₂ [butylphosphonic acid] on amorphous HfO₂ with 6.7 OH per nm²", "layer": {"each_molecule_binds_by": "BuPO₃H₂ + OH* → PC₄H₁₀O₃* + H₂O", "molecules_in_the_full_cell": 4, "molecules_per_nm2": 3.3, "note": "The layer is taken as given here, whether or not it would form and last at a process's temperature. Its groups differ in their H atoms, and by their shortest bonds the cell has 2 PC₄H₁₀O₃, 1 PC₄H₁₁O₃ and 1 PC₄H₉O₃."}, "notation": "A star marks what is bound to the surface, and an inhibitor's group is written as its formula in square brackets.", "series": [{"series": "Selective deposition: Hf(MeCp)₂Me(OMe) [methoxo(methyl)bis(methylcyclopentadienyl)hafnium] on a layer of BuPO₃H₂ [butylphosphonic acid] on each surface", "what_changes": "the surface"}, {"series": "Selective deposition: each precursor on a layer of BuPO₃H₂ [butylphosphonic acid] on amorphous HfO₂ with 6.7 OH per nm²", "what_changes": "the precursor"}, {"series": "Selective deposition: Hf(MeCp)₂Me(OMe) [methoxo(methyl)bis(methylcyclopentadienyl)hafnium] on a layer of each inhibitor on amorphous HfO₂ with 6.7 OH per nm²", "what_changes": "the inhibitor"}], "method": {"slab": "The slab was cut from a glass that the learned potential PET-MAD-S 1.6 quenched from the melt, and that r²SCAN+rVV10 relaxed to zero stress. Its lower part is held, and carries three split water molecules. That potential placed the water, and annealed the slab, and r²SCAN+rVV10 then chose among several forms. Learned potentials proposed the layer's packing. For this record DFT relaxed all but the 49 held atoms of the slab's 169 (Hf₂₈P₄C₁₆H₅₀O₇₁), in a periodic cell of 11.05 by 10.82 Å at 92° (1.19 nm²) that is 35 Å high. Those atoms and that height are the full layer's.", "dft": "Plane-wave PAW DFT, with a cutoff of 540 eV (around which the plane waves fade out), the Γ point alone, Gaussian smearing of 0.01 eV and a dipole correction. Each gas is one molecule in a box, at the same cutoff. Structures were converged on r²SCAN+rVV10's own forces, to 0.05 eV/Å, or at worst 0.1, unless a doubt says otherwise, by our optimiser, in which a learned potential only chooses the next point. Each energy is then a single point with a search for lower electronic states, magnetic ones included. The values in HSE06-D3(BJ), optB88-vdW, rev-vdW-DF2 and ωB97M-V are such single points on r²SCAN+rVV10's structures, and not those methods' own minima or saddles.", "search": "The structures were proposed by the potential PET-MAD (PET-MAD-S 1.6, learned from r²SCAN without spin), with D3(BJ) added. For binding, the whole precursor was dropped on the layer from up to 28 starts, and the lowest were briefly annealed with the layer. A reaction's own start counts as bound too, unless the potential's way in to it has a hump that would hinder it. A lower start behind such a hump is noted, or listed as a reaction if it binds by over 1.8 eV. Each search's energies count from the lowest, in DFT, of a few forms of the layer alone, among them any lower one that it had itself made. These reactions were searched, unless a note says otherwise: the sort that is fastest on the clean face and up to two others, at the roomiest places that the layer leaves, and the likeliest of a few sorts of attack on the inhibitor. For each, the precursor was lowered into the layer from up to 28 starts, held with its bonds half made, and annealed. The lowest structures were climbed to saddles, or scanned along those bonds. Where the top was low, the precursor was also drawn back out by stages, to look for a higher point on its way in. DFT then converged the best path's top and its products, but didn't follow the path between them. A saddle has a negative curvature in DFT along the reacting bonds, and may have soft unstable motions besides. Where none was reached, the top is a structure that springs held, without the springs' energy, which can lie above or below the true saddle. Where the way in has a top too, the values are for the one whose free energy at 500 K is estimated to be higher, and each rate takes whichever is higher by its own method and temperature. One search or more was repeated with springs that keep the face's reacting atoms or the attacked inhibitor in place, as its first path had strayed. That can also bar a real path, such as one that pulls an atom out of the face. A second learned potential also annealed some of the best structures, and its structure is used where DFT found that clearly lower. A lower pose or path, or another reaction altogether, may exist.", "states": "All of these are r²SCAN+rVV10's, unless a key names another method. An atom's number is its place in the cell, and a bonded neighbour is any atom within about 1.3 times the sum of the covalent radii, which at a saddle can be a mere contact. Energies count from the surface before the step, with any arriving gas far away. A slab's gap and edges are those of the whole thin slab at its k-points, surface states and underside included, so they aren't the material's own. The dipole is the whole cell's, and is positive where its positive end is on top. The room above a site is the mean distance to the inhibitors' nearest heavy atom from points 1.5, 3 and 4.5 Å above it, each counted up to 6 Å. Positions are those of the precursor and the atoms that hold it, with the vacuum along +z.", "rates": "Rates are by transition-state theory, from each named method's energies on r²SCAN+rVV10's structures, with a value for each temperature. The spread is the range of the methods' logarithms. rev-vdW-DF2 and optB88-vdW are close kin, so their agreement shows little. Gases are ideal, with their translation, rigid rotation, symmetry number and spin. Calculated vibrations are r²SCAN+rVV10's harmonic ones, of the whole molecule and of the surface's light atoms that it engages. A small imaginary one counts as real, and any under 50 cm⁻¹ is raised to that. Estimated vibrations come from a rule of ours, which turns a gas's rigid motions into soft vibrations and is fitted to calculated ones, so their prefactors are only typical ones. On 919 calculated states, most of them outside that fit, it misses the free energy's thermal part by 12% on average (about 13-fold in a rate at 280 °C), and by far more with bulky ligands, so it's shifted to match a like calculated state where there is one. For a bulky precursor that is bonded or reacting on an insulator's layer, that shift instead comes from fits of ours to how tightly its structure is held, made on about 4,000 calculated states. With each face left out in turn, they miss those states' thermal part by 5% on average (about threefold in a rate at 250 °C). They're less sure in the most crowded states, and at a top that is no saddle. Every site is taken to cover 0.2 nm², to match the calculated one, to ignore its neighbours and to trap each molecule that strikes it while it's empty. Desorption follows from that by detailed balance. “At once” marks a constant over kT/h, about 10¹³ s⁻¹, where this theory fails and no spread is given. A reaction's rate is how fast an unreacted site is converted for good, if that were its only reaction. A product can fall back until its by-product leaves, or until a further step uses it up, which is assumed to take a second. Only the time that a site spends unreacted is counted, so a rate can exceed that step's. The rate includes the wait for a molecule, so it can't exceed the collisions, and methods that all reach that limit may still differ on the barrier. Tunnelling, other conformers and a weakly bound molecule's free gliding are left out, so the spread isn't the whole error. These are single steps on an ideal face, and not rates of growth."}, "known_errors": ["This method's transition states missed our check against measurements: r²SCAN+rVV10 put 18 of 19, mostly of small molecules on silicon and metals, lower against the gas than experiments do, and was off by 0.38 eV on average (76% of their mean size, or 3.7 decades in a rate at 250 °C), and rev-vdW-DF2 by 0.30 eV (59%). A second check judged r²SCAN+rVV10's mean errors by pass marks that we fixed beforehand. Its measurements are mostly of small molecules, and its desorptions mostly of weakly bound ones, near 200 K. The 55 free-energy barriers to desorption from metals were 22% off, mostly too high, which passes, but is no better than guessing one value for all (rev-vdW-DF2 was 30% off, mostly too low, and misses). Without Au and Ag r²SCAN+rVV10's error is 32%, which would miss. The 31 on bare oxides and graphite were 18% off, which passes (rev-vdW-DF2 was 29% off, and misses). The 20 prefactors of desorption were 1.5 decades off, mostly too high, which only just passes, but is no better than guessing one value for all. The 16 free-energy barriers to a first reaction on metals were 26% off, mostly too low, which misses (rev-vdW-DF2 was 26% off, mostly too low, and misses). The 14 free-energy barriers to a layer's decomposition on metals were 51% off, mostly too high, which misses, and is no better than guessing one value for all (rev-vdW-DF2 was 50% off, and misses). The worst was four times too high, in a perfect layer that left its fragments no free site, and 3 more layers gave no value. The 10 chances that a precursor reacts at a collision were 4.2 decades off, too high in 8, which misses, and is no better than guessing one value for all (rev-vdW-DF2 was 4.0 decades off, too high in 8, and misses). About half of those references are our estimates from the dose that saturates a face, whereas the calculation is for its best site. The 12 chances that H₂ or CH₄ reacts at a collision with a metal were 1.6 decades off, too high in 12, which passes (rev-vdW-DF2 was 1.0 decades off, too high in 10, and passes). The 43 full layers' densities were 27% off, which misses. On metals the outcome was right for 42 of 43 molecules that react on heating, and 18 of 27 that leave whole, which misses. Another 5 of its slowest cases hadn't ended. No rate was checked for a precursor of Mo, Ru or Hf, on a native oxide, or for any precursor on a layer.", "The layer is one packing in a small periodic cell, on an ideal slab, and a missing molecule repeats in every cell. A real layer has a range of gaps, and boundaries and dirt, and can spread aside to make room. A co-reactant can also change it, as by hydrolysing a silane's remaining ligands. So these numbers don't say whether a real film grows. No barrier in a layer has been checked against a measurement.", "Forty cases on layers were searched again, from another seed and with twice the effort. In r²SCAN+rVV10, 76 bound states moved by 0.06 eV on average (5% of the binding), and three were lower by 0.2 to 0.9 eV. 126 reactions' tops moved by 0.15 eV (13% of their mean distance from the gas's level): 12 were lower by 0.2 to 1.3 eV, and 14 higher by 0.2 to 1.0. So the fastest rate at 250 °C moved over a hundredfold on 17 of 75 faces. Both searches share their potentials and their rules for sites, and can miss the same path.", "Outside the rates, energies are electronic ones, extrapolated to no smearing, with no zero-point, thermal or entropy terms and no spin–orbit coupling. They hold for this slab and coverage, and the slab's size wasn't varied for this case.", "These are calculated steps on ideal slabs, and no forecast of whether or where a film grows, even where the methods agree. A rule that we built on such steps called 22 of 50 published cases of selective deposition rightly (44%), where always saying “no selectivity” gets 25."], "doubts": ["This is one patch of 1.2 nm² of one glass, whose sites differ from each other and from other patches'."], "on_the_full_layer": {"the_layer_alone": {"room_above_the_roomiest_site_Å": 2.7, "gap_eV": {"r²SCAN+rVV10": 4.33, "HSE06-D3(BJ)": 5.45}, "band_edges_from_the_vacuum_eV": {"r²SCAN+rVV10": {"highest_filled": -5.91, "lowest_empty": -1.58}, "HSE06-D3(BJ)": {"highest_filled": -6.63, "lowest_empty": -1.18}}, "dipole_e_Å": 0.32}, "binding": {"value": {"quantity": "adsorption energy of the whole precursor, which is negative where it binds", "eV": {"r²SCAN+rVV10": -0.91, "HSE06-D3(BJ)": -0.93, "optB88-vdW": -1.18, "rev-vdW-DF2": -0.81, "ωB97M-V": -1.06}, "agreement": "The slab's 5 methods with dispersion agree on the sign, and span 0.37 eV, or 41% of r²SCAN+rVV10's value."}, "held_by": "no bond or hydrogen bond, going by distances", "shortest_distances_Å": {"its O to an inhibitor's H": 2.47}, "height_of_its_Hf_above_the_undisturbed_layer's_highest_heavy_atom_Å": 2.0, "bader_charge_of_the_bound_molecule_e": 0.02}, "reactions": [{"sort": "exchange of its OMe with the face's O–H", "equation": "O–H* + Hf(MeCp)₂Me(OMe) → O–Hf(MeCp)₂Me* + MeOH"}, {"sort": "exchange of its Me with the face's O–H", "equation": "O–H* + Hf(MeCp)₂Me(OMe) → O–Hf(MeCp)₂(OMe)* + CH₄"}, {"sort": "an attack at the inhibitor's own O–H", "equation": "[C₄H₁₀O₃P]H* + Hf(MeCp)₂Me(OMe) → [C₄H₁₀O₃P]Hf(MeCp)₂(OMe)* + CH₄"}], "not_searched": ["The clean face's reaction Hf(MeCp)₂Me(OMe) → Hf(MeCp)₂(OMe)* + Me* wasn't searched here."], "rates": {"celsius": [150, 250, 350], "gas_pressure_Pa": 10, "log10_collisions_with_a_site_per_second": [4.1, 4.1, 4.0], "the_whole_molecule": {"vibrations": "estimated", "entropy_of_adsorption_J_per_mol_K_at_250_C_and_1_bar": -209, "desorption": {"log10_prefactor_per_second_at_250_C": 18.8, "arrhenius_activation_energy_eV_at_250_C": {"r²SCAN+rVV10": 0.8, "rev-vdW-DF2": 0.7, "optB88-vdW": 1.07, "HSE06-D3(BJ)": 0.81, "ωB97M-V": 0.95}, "log10_rate_constant_per_second": {"r²SCAN+rVV10": [9.2, 11.1, 12.3], "rev-vdW-DF2": [10.4, 12.0, 13.1], "optB88-vdW": [6.0, 8.5, 10.1], "HSE06-D3(BJ)": [9.0, 10.9, 12.2], "ωB97M-V": [7.4, 9.6, 11.1], "spread": [4.4, 3.5, 3.0]}}, "log10_share_of_sites_taken_if_it_did_not_react": {"r²SCAN+rVV10": [-5.1, -7.0, -8.2], "rev-vdW-DF2": [-6.3, -8.0, -9.1], "optB88-vdW": [-1.9, -4.4, -6.1], "HSE06-D3(BJ)": [-4.9, -6.8, -8.1], "ωB97M-V": [-3.3, -5.6, -7.0], "spread": [4.4, 3.6, 3.0]}}, "reactions": [{"equation": "O–H* + Hf(MeCp)₂Me(OMe) → O–Hf(MeCp)₂Me* + MeOH"}, {"equation": "O–H* + Hf(MeCp)₂Me(OMe) → O–Hf(MeCp)₂(OMe)* + CH₄"}, {"equation": "[C₄H₁₀O₃P]H* + Hf(MeCp)₂Me(OMe) → [C₄H₁₀O₃P]Hf(MeCp)₂(OMe)* + CH₄, where the inhibitor's group is in square brackets", "vibrations": "calculated and estimated", "over_its_transition_state_from_the_bound_molecule": {"log10_prefactor_per_second_at_250_C": 12.3, "arrhenius_activation_energy_eV_at_250_C": {"r²SCAN+rVV10": 0.93, "rev-vdW-DF2": 0.95, "optB88-vdW": 0.93, "HSE06-D3(BJ)": 0.96, "ωB97M-V": 1.02}, "log10_rate_constant_per_second": {"r²SCAN+rVV10": [1.2, 3.3, 4.8], "rev-vdW-DF2": [1.0, 3.1, 4.6], "optB88-vdW": [1.3, 3.4, 4.8], "HSE06-D3(BJ)": [0.9, 3.1, 4.5], "ωB97M-V": [0.2, 2.5, 4.1], "spread": [1.1, 0.9, 0.7]}}, "log10_reverse_rate_constant_per_second": {"r²SCAN+rVV10": [0.2, 2.9, 4.7], "rev-vdW-DF2": [1.1, 3.6, 5.3], "optB88-vdW": [-0.2, 2.5, 4.4], "HSE06-D3(BJ)": [0.1, 2.8, 4.6], "ωB97M-V": [-1.8, 1.3, 3.3], "spread": [2.9, 2.3, 2.0]}, "log10_chance_that_a_colliding_molecule_reacts_before_it_leaves": {"r²SCAN+rVV10": [-8.0, -7.7, -7.5], "rev-vdW-DF2": [-9.5, -8.9, -8.5], "optB88-vdW": [-4.7, -5.1, -5.3], "HSE06-D3(BJ)": [-8.2, -7.9, -7.6], "ωB97M-V": [-7.2, -7.1, -7.0], "spread": [4.8, 3.8, 3.2]}, "log10_rate_per_site_per_second_if_it_were_the_only_reaction": {"r²SCAN+rVV10": [-3.9, -3.6, -3.5], "rev-vdW-DF2": [-5.3, -4.8, -4.5], "optB88-vdW": [-0.6, -1.0, -1.2], "HSE06-D3(BJ)": [-4.0, -3.8, -3.6], "ωB97M-V": [-3.1, -3.0, -2.9], "spread": [4.7, 3.8, 3.3]}}]}}, "on_the_layer_with_one_molecule_missing": {"the_layer_alone": {"room_above_the_roomiest_site_Å": 3.7, "gap_eV": {"r²SCAN+rVV10": 4.31, "HSE06-D3(BJ)": 5.43}, "band_edges_from_the_vacuum_eV": {"r²SCAN+rVV10": {"highest_filled": -5.78, "lowest_empty": -1.47}, "HSE06-D3(BJ)": {"highest_filled": -6.5, "lowest_empty": -1.07}}, "dipole_e_Å": 0.4}, "binding": {"value": {"quantity": "adsorption energy of the whole precursor, which is negative where it binds", "eV": {"r²SCAN+rVV10": -1.16, "HSE06-D3(BJ)": -1.28, "optB88-vdW": -1.4, "rev-vdW-DF2": -1.04, "ωB97M-V": -1.24}, "agreement": "The slab's 5 methods with dispersion agree on the sign, and span 0.36 eV, or 31% of r²SCAN+rVV10's value."}, "held_by": "no bond or hydrogen bond, going by distances", "shortest_distances_Å": {"its C to an inhibitor's H": 2.13}, "height_of_its_Hf_above_the_undisturbed_layer's_highest_heavy_atom_Å": -0.2, "bader_charge_of_the_bound_molecule_e": 0.04}, "reactions": [{"sort": "exchange of its OMe with the face's O–H", "equation": "O–H* + Hf(MeCp)₂Me(OMe) → O–Hf(MeCp)₂Me* + MeOH"}, {"sort": "exchange of its Me with the face's O–H", "equation": "O–H* + Hf(MeCp)₂Me(OMe) → O–Hf(MeCp)₂(OMe)* + CH₄"}, {"sort": "an attack at the inhibitor's own O–H", "equation": "[C₄H₉O₃P]H* + Hf(MeCp)₂Me(OMe) → [C₄H₉O₃P]Hf(MeCp)₂(OMe)* + CH₄", "outcome": "DFT converged a saddle. On the way in between the inhibitors, the potential found no hump that lay above both its own top of the reaction and a level 1.1 eV under the gas.", "doubts": ["Some of these results are doubtful; see the notes after them."], "values": [{"quantity": "energy of the saddle, from the layer and the gas apart", "eV": {"r²SCAN+rVV10": -0.1, "HSE06-D3(BJ)": -0.08, "optB88-vdW": -0.4, "rev-vdW-DF2": 0.02, "ωB97M-V": -0.19}, "agreement": "The slab's 5 methods with dispersion lie on both sides of zero, and span 0.42 eV, or 420% of r²SCAN+rVV10's value."}, {"quantity": "barrier, from the bound precursor to the saddle", "eV": {"r²SCAN+rVV10": 1.05, "HSE06-D3(BJ)": 1.2, "optB88-vdW": 1.0, "rev-vdW-DF2": 1.06, "ωB97M-V": 1.05}, "agreement": "The slab's 5 methods with dispersion span 0.20 eV, or 19% of r²SCAN+rVV10's value."}, {"quantity": "reaction energy with all the products on the surface, from the layer and the gas apart", "eV": {"r²SCAN+rVV10": -2.31, "HSE06-D3(BJ)": -2.34, "optB88-vdW": -2.67, "rev-vdW-DF2": -2.12, "ωB97M-V": -2.57}, "agreement": "The slab's 5 methods with dispersion agree on the sign, and span 0.55 eV, or 24% of r²SCAN+rVV10's value."}, {"quantity": "reaction energy with its last product in the gas, from the layer and the gas apart", "eV": {"r²SCAN+rVV10": -2.09, "HSE06-D3(BJ)": -2.13, "optB88-vdW": -2.37, "rev-vdW-DF2": -1.92, "ωB97M-V": -2.33}, "agreement": "The slab's 5 methods with dispersion agree on the sign, and span 0.45 eV, or 22% of r²SCAN+rVV10's value."}], "states": [{"state": "the reaction's top", "energy_eV": -0.1, "lengths_Å": {"H135–C181": 1.36, "Hf154–O124": 3.55, "O124–H135": 1.26, "Hf154–C181": 2.4}, "height_of_its_Hf_above_the_undisturbed_layer's_highest_heavy_atom_Å": -0.1, "bonded_neighbours_Å": {"O124": "H135 1.26, P122 1.52", "H135": "O124 1.26, C181 1.36", "Hf154": "O186 1.95, H183 2.25, 11 C at 2.40 to 2.55", "C181": "H182 1.09, H184 1.09, H183 1.10, H135 1.36, Hf154 2.40"}, "bader_charges_e": {"O124": -1.49, "H135": 0.48, "Hf154": 2.29, "C181": -0.5}, "gap_eV": {"r²SCAN+rVV10": 3.38, "HSE06-D3(BJ)": 4.47}, "dipole_e_Å": 1.18}, {"state": "the products on the surface", "energy_eV": -2.31, "lengths_Å": {"H135–C181": 1.09, "Hf154–O124": 2.06, "O124–H135": 6.08, "Hf154–C181": 5.69}, "height_of_its_Hf_above_the_undisturbed_layer's_highest_heavy_atom_Å": -1.0, "bonded_neighbours_Å": {"O124": "P122 1.54, Hf154 2.06", "H135": "C181 1.09", "Hf154": "O186 1.94, O124 2.06, 10 C at 2.48 to 2.59", "C181": "H135 1.09, H183 1.09, H184 1.09, H182 1.09"}, "bader_charges_e": {"O124": -1.51, "H135": -0.01, "Hf154": 2.4, "C181": 0.0}, "gap_eV": {"r²SCAN+rVV10": 4.05, "HSE06-D3(BJ)": 5.04}, "dipole_e_Å": 0.92}, {"state": "the surface without what leaves", "energy_eV": -2.09, "lengths_Å": {"Hf154–O124": 2.06}, "height_of_its_Hf_above_the_undisturbed_layer's_highest_heavy_atom_Å": -1.0, "bonded_neighbours_Å": {"O124": "P122 1.54, Hf154 2.06", "Hf154": "O186 1.94, O124 2.06, 10 C at 2.47 to 2.59"}, "bader_charges_e": {"O124": -1.51, "Hf154": 2.4}, "gap_eV": {"r²SCAN+rVV10": 4.06, "HSE06-D3(BJ)": 5.01}, "dipole_e_Å": 0.93}], "notes_on_the_results": {"doubts": ["Its saddle wasn't followed down to the reactants and the products."]}}], "not_searched": ["The clean face's reaction Hf(MeCp)₂Me(OMe) → Hf(MeCp)₂(OMe)* + Me* wasn't searched here."], "rates": {"celsius": [150, 250, 350], "gas_pressure_Pa": 10, "log10_collisions_with_a_site_per_second": [4.1, 4.1, 4.0], "the_whole_molecule": {"vibrations": "estimated", "entropy_of_adsorption_J_per_mol_K_at_250_C_and_1_bar": -209, "desorption": {"log10_prefactor_per_second_at_250_C": 18.8, "arrhenius_activation_energy_eV_at_250_C": {"r²SCAN+rVV10": 1.15, "rev-vdW-DF2": 1.04, "optB88-vdW": 1.4, "HSE06-D3(BJ)": 1.28, "ωB97M-V": 1.24}, "log10_rate_constant_per_second": {"r²SCAN+rVV10": [5.0, 7.7, 9.4], "rev-vdW-DF2": [6.4, 8.8, 10.4], "optB88-vdW": [2.1, 5.3, 7.4], "HSE06-D3(BJ)": [3.5, 6.5, 8.4], "ωB97M-V": [3.9, 6.8, 8.7], "spread": [4.3, 3.5, 3.0]}}, "log10_share_of_sites_taken_if_it_did_not_react": {"r²SCAN+rVV10": [-0.9, -3.6, -5.4], "rev-vdW-DF2": [-2.3, -4.7, -6.3], "optB88-vdW": [0.0, -1.3, -3.4], "HSE06-D3(BJ)": [-0.1, -2.4, -4.4], "ωB97M-V": [-0.2, -2.7, -4.7], "spread": [2.3, 3.4, 2.9]}}, "reactions": [{"equation": "O–H* + Hf(MeCp)₂Me(OMe) → O–Hf(MeCp)₂Me* + MeOH"}, {"equation": "O–H* + Hf(MeCp)₂Me(OMe) → O–Hf(MeCp)₂(OMe)* + CH₄"}, {"equation": "[C₄H₉O₃P]H* + Hf(MeCp)₂Me(OMe) → [C₄H₉O₃P]Hf(MeCp)₂(OMe)* + CH₄, where the inhibitor's group is in square brackets", "vibrations": "calculated and estimated", "over_its_transition_state_from_the_bound_molecule": {"log10_prefactor_per_second_at_250_C": 13.4, "arrhenius_activation_energy_eV_at_250_C": {"r²SCAN+rVV10": 1.12, "rev-vdW-DF2": 1.13, "optB88-vdW": 1.07, "HSE06-D3(BJ)": 1.27, "ωB97M-V": 1.12}, "log10_rate_constant_per_second": {"r²SCAN+rVV10": [0.0, 2.6, 4.3], "rev-vdW-DF2": [0.0, 2.5, 4.3], "optB88-vdW": [0.7, 3.1, 4.8], "HSE06-D3(BJ)": [-1.6, 1.2, 3.2], "ωB97M-V": [0.0, 2.6, 4.3], "spread": [2.3, 1.9, 1.6]}}, "log10_reverse_rate_constant_per_second": {"r²SCAN+rVV10": [-10.8, -5.9, -2.7], "rev-vdW-DF2": [-10.0, -5.3, -2.1], "optB88-vdW": [-11.6, -6.6, -3.2], "HSE06-D3(BJ)": [-11.4, -6.4, -3.0], "ωB97M-V": [-12.8, -7.6, -4.0], "spread": [2.8, 2.3, 1.9]}, "desorption_of_its_by_product": {"log10_rate_constant_per_second": {"r²SCAN+rVV10": ["at once", "at once", "at once"], "rev-vdW-DF2": ["at once", "at once", "at once"], "optB88-vdW": [12.6, "at once", "at once"], "HSE06-D3(BJ)": ["at once", "at once", "at once"], "ωB97M-V": ["at once", "at once", "at once"]}}, "log10_chance_that_a_colliding_molecule_reacts_before_it_leaves": {"r²SCAN+rVV10": [-5.0, -5.1, -5.1], "rev-vdW-DF2": [-6.4, -6.2, -6.1], "optB88-vdW": [-1.5, -2.2, -2.7], "HSE06-D3(BJ)": [-5.2, -5.2, -5.2], "ωB97M-V": [-3.9, -4.2, -4.4], "spread": [4.9, 4.0, 3.4]}, "log10_rate_per_site_per_second_if_it_were_the_only_reaction": {"r²SCAN+rVV10": [-0.9, -1.0, -1.0], "rev-vdW-DF2": [-2.3, -2.1, -2.0], "optB88-vdW": [0.7, 1.8, 1.3], "HSE06-D3(BJ)": [-1.8, -1.2, -1.2], "ωB97M-V": [-0.2, -0.1, -0.3], "spread": [3.0, 3.9, 3.3]}}]}}, "run_times": ["annealing of the layer with the learned potential PET-MAD and D3(BJ), 2 runs (153 to 169 atoms): 1,025 to 1,207 s each on 16 vCPUs (AMD EPYC).", "search for the precursor's poses on the layer with the learned potential PET-MAD and D3(BJ), 2 runs (189 to 205 atoms): 947 to 1,085 s each on 16 vCPUs (AMD EPYC, Intel Xeon).", "search for the precursor's reaction in the layer with the learned potential PET-MAD and D3(BJ), 9 runs (189 to 205 atoms): 3,132 to 6,072 s each on 16 vCPUs (AMD EPYC, Intel Xeon).", "r²SCAN+rVV10 relaxation of a molecule in the DFT code, with the learned potential PET-MAD choosing the steps (36 atoms): 74 s on 16 vCPUs (AMD EPYC).", "r²SCAN+rVV10 single point of a molecule in the DFT code, with a search for lower electronic states (36 atoms): 57 s on 16 vCPUs (AMD EPYC).", "r²SCAN+rVV10 relaxation, with the learned potential PET-MAD choosing the steps, 26 runs (153 to 205 atoms): 43 to 564 s each on 16 vCPUs (AMD EPYC, Intel Xeon).", "anneals by molecular dynamics, and relaxations with a learned potential, and not DFT, 8 runs (189 to 205 atoms): 144 to 207 s each on one shared H100.", "r²SCAN+rVV10 single point, with a search for lower electronic states, 23 runs (153 to 205 atoms): 123 to 963 s each on 16 vCPUs (AMD EPYC, Intel Xeon).", "r²SCAN+rVV10 search for a saddle in the DFT code, with the learned potential PET-MAD choosing the steps, 10 runs (189 to 205 atoms): 117 to 1,540 s each on 16 vCPUs (AMD EPYC, Intel Xeon).", "r²SCAN+rVV10 relaxation of a molecule in the DFT code, with the learned potential PET-MAD choosing the steps, 2 runs (5 to 6 atoms): 16 to 27 s each on 8 vCPUs (AMD EPYC).", "r²SCAN+rVV10 single point of a molecule in the DFT code, with a search for lower electronic states, 2 runs (5 to 6 atoms): 23 to 31 s each on 8 vCPUs (AMD EPYC).", "rev-vdW-DF2 single point, with a search for lower electronic states, 3 runs (153 to 169 atoms): 93 to 114 s each on 16 vCPUs (AMD EPYC).", "optB88-vdW single point, with a search for lower electronic states, 3 runs (153 to 169 atoms): 82 to 97 s each on 16 vCPUs (AMD EPYC, Intel Xeon).", "HSE06-D3(BJ) single point, with a search for lower electronic states, 2 runs (153 to 169 atoms): 25 to 26 s each on one H200.", "ωB97M-V single point, with a search for lower electronic states, 2 runs (153 to 169 atoms): 54 to 61 s each on one H200.", "rev-vdW-DF2 single point of a molecule in the DFT code, with a search for lower electronic states (36 atoms): 27 s on 16 vCPUs (AMD EPYC).", "optB88-vdW single point of a molecule in the DFT code, with a search for lower electronic states (36 atoms): 40 s on 16 vCPUs (Intel Xeon).", "HSE06-D3(BJ) single point of a molecule in the DFT code, with a search for lower electronic states (36 atoms): 16 s on one H200.", "ωB97M-V single point of a molecule in the DFT code, with a search for lower electronic states (36 atoms): 22 s on one H200.", "rev-vdW-DF2 single point of a molecule in the DFT code, with a search for lower electronic states, 2 runs (5 to 6 atoms): 13 to 16 s each on 8 vCPUs (AMD EPYC).", "optB88-vdW single point of a molecule in the DFT code, with a search for lower electronic states, 2 runs (5 to 6 atoms): 13 to 17 s each on 8 vCPUs (AMD EPYC).", "HSE06-D3(BJ) single point of a molecule in the DFT code, with a search for lower electronic states, 2 runs (5 to 6 atoms): 14 s each on 8 vCPUs (AMD EPYC).", "ωB97M-V single point of a molecule in the DFT code, with a search for lower electronic states, 2 runs (5 to 6 atoms): 40 to 60 s each on 8 vCPUs (AMD EPYC).", "rev-vdW-DF2 single points on 10 structures in the DFT code, with a search for lower electronic states, 2 runs (189 to 205 atoms): 1,296 to 2,098 s each on 16 vCPUs (Intel Xeon).", "optB88-vdW single points on 10 structures in the DFT code, with a search for lower electronic states, 2 runs (189 to 205 atoms): 1,395 to 2,679 s each on 16 vCPUs (Intel Xeon).", "HSE06-D3(BJ) single points on 10 structures in the DFT code, with a search for lower electronic states, 2 runs (189 to 205 atoms): 7,556 to 12,174 s each on 16 vCPUs (AMD EPYC, Intel Xeon).", "a run of the DFT code that needed more memory (205 atoms): 1,254 s on 16 vCPUs (Intel Xeon).", "ωB97M-V single points on 10 structures in the DFT code, with a search for lower electronic states (205 atoms): 16,700 s on 32 vCPUs (Intel Xeon).", "r²SCAN+rVV10 force constants by finite differences in the DFT code, 13 runs (36 to 205 atoms): 177 to 6,362 s each on 16 vCPUs (AMD EPYC, Intel Xeon).", "HSE06-D3(BJ) single point, with a search for lower electronic states (153 atoms): 1,451 s on 16 vCPUs (Intel Xeon).", "ωB97M-V single point, with a search for lower electronic states (153 atoms): 1,659 s on 16 vCPUs (AMD EPYC).", "ωB97M-V single points on 10 structures in the DFT code, with a search for lower electronic states (189 atoms): 16,913 s on 16 vCPUs (AMD EPYC)."]}